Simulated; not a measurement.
{"material": "amorphous Co₆₁Ga₂₀Zr₁₉", "nominal_atomic_percent": {"Co": 61.0, "Ga": 20.0, "Zr": 19.0}, "how_its_cells_were_made": "The learned potential PET-OMat-S 1.0 cooled 4 melts of about 100 atoms (starting temperature 1600 to 1800 K) at 13 to 14 K/ps, with its pressure corrected to DFT's, to 45% of their starting temperature, and then to 300 K in a few ps. VASP, in r²SCAN at one k-point, with collinear spin from a ferromagnetic start, then relaxed each glass's atoms and volume at 0 K. So fast a quench leaves more disorder than a real glass has, and the composition may really crystallise or unmix.", "cell": "Number 2 of 4. One cell's values scatter about the glass's.", "atoms_in_the_cell": {"Co": 62, "Ga": 20, "Zr": 19}, "structure": {"method": "A learned potential's quench, relaxed in r²SCAN by VASP.", "cubic_cell_side_angstrom": 11.124, "positions_angstrom": {"Co": [[4.33, 2.28, 8.8], [5.0, 2.81, 4.89], [4.22, 2.75, 2.3], [8.19, 0.18, 9.09], [3.34, 4.68, 4.4], [2.72, 7.49, 11.12], [5.57, 0.74, 1.07], [6.19, 9.53, 1.72], [4.22, 0.97, 6.69], [9.71, 3.28, 10.19], [6.16, 1.34, 9.98], [0.67, 0.1, 10.42], [9.04, 4.98, 8.89], [5.83, 7.13, 7.37], [3.46, 10.57, 2.38], [0.94, 3.77, 5.4], [6.24, 5.09, 1.01], [1.05, 7.1, 1.97], [10.3, 8.48, 7.68], [8.16, 4.5, 2.66], [2.51, 6.67, 3.7], [5.05, 7.12, 3.15], [5.17, 5.17, 5.75], [9.71, 4.72, 6.49], [6.54, 2.6, 3.0], [10.32, 3.43, 1.62], [7.84, 8.67, 10.96], [5.86, 2.82, 7.05], [7.98, 9.22, 3.74], [8.75, 6.75, 7.11], [5.19, 7.57, 0.63], [2.16, 1.32, 8.65], [5.28, 9.75, 6.51], [6.34, 0.5, 7.75], [2.83, 10.14, 7.25], [3.19, 3.08, 6.59], [0.64, 9.49, 5.93], [4.37, 5.71, 10.48], [7.13, 5.08, 7.42], [2.26, 6.12, 9.19], [5.58, 9.45, 4.06], [0.6, 8.02, 9.9], [7.52, 0.22, 2.59], [8.99, 6.48, 4.41], [6.09, 9.89, 10.23], [9.28, 7.37, 9.58], [9.1, 9.83, 1.62], [4.17, 9.69, 0.33], [9.94, 2.27, 5.75], [10.61, 1.34, 8.63], [0.24, 2.27, 3.65], [1.61, 0.34, 3.38], [10.2, 8.22, 3.13], [7.75, 11.04, 0.23], [9.3, 8.76, 5.59], [9.83, 9.74, 10.05], [9.69, 1.0, 10.8], [0.66, 2.4, 10.57], [10.06, 4.25, 4.18], [6.62, 3.79, 9.53], [3.37, 8.28, 2.14], [10.08, 5.89, 2.35]], "Ga": [[1.81, 3.1, 1.47], [5.69, 4.85, 3.37], [5.12, 0.74, 3.45], [1.52, 8.94, 3.79], [9.54, 11.07, 6.83], [11.03, 6.22, 8.27], [0.07, 1.08, 1.53], [0.54, 10.37, 8.24], [1.02, 4.82, 3.08], [2.6, 3.74, 9.96], [2.27, 5.42, 6.6], [8.74, 5.2, 0.29], [10.08, 7.7, 0.67], [2.36, 9.72, 9.85], [1.72, 7.98, 7.62], [8.9, 2.13, 3.38], [2.71, 2.35, 4.15], [4.35, 10.98, 8.94], [3.36, 10.52, 4.95], [4.93, 3.25, 0.02]], "Zr": [[7.71, 2.57, 0.66], [0.99, 9.59, 1.16], [3.48, 5.38, 1.62], [8.37, 2.48, 7.95], [7.57, 3.87, 5.22], [7.57, 9.09, 7.94], [4.51, 4.88, 8.18], [1.2, 1.08, 6.15], [6.85, 6.45, 9.77], [6.83, 7.29, 5.23], [0.47, 5.32, 11.04], [3.05, 1.03, 0.17], [0.19, 6.71, 5.21], [10.23, 10.8, 3.97], [0.51, 3.54, 8.01], [4.34, 8.14, 8.92], [7.59, 7.16, 2.08], [3.74, 7.7, 5.67], [7.19, 0.49, 5.3]]}}, "density": {"method": "The volume that VASP's r²SCAN gave after the learned potential's quench.", "known_error": "Against 31 measured amorphous metals it was 3% high on average, and its root-mean-square error in a change was 9%.", "g_per_cm3": 8.18}}